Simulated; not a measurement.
{"formula": "Co3Ni4", "space_group": "I4/mmm", "property": "optical response and colour of a metal", "method": {"name": "r²SCAN", "program": "dft", "known_error": "In our tests on 21 metals, its reflectance near 633 nm missed the measured one by 4 percentage points in the median, but by 19 to 28 in copper, TiN and AuAl₂, and in an earlier test by 38 in VN."}, "notes": ["The spectrum is that of independent particles, without local fields or spin–orbit coupling. The free electrons' damping isn't calculated, but taken as 0.1 eV. The transitions between bands are smeared by 0.1 eV, and their lifetimes, which would smooth peaks and dips, are left out.", "A reflectance is a flat surface's at normal incidence, and the colour is that of its mirror reflection in daylight. They and ε are means over polarisations. The film is free-standing and has that mean ε, and the sunlight is AM1.5G. The sphere is far smaller than the wavelength, and a value for a range is a mean over photon energy.", "These are the figures of the magnetic order that is given, and can change much with that order. The plasma energy and colour can be far off if the moments are false.", "The lowest plasmon is taken as the first energy at which ε₁ rises through zero with an ε₂ under 2, or under 5 if that zero is sharp. The strongest peak of energy loss can lie far higher. Over 8 eV ε₁ often grazes zero, so the plasmon can be many eV wide, and another zero could have counted. Its energy hasn't been tested against measurement.", "The remaining notes are on the crystal's structure and ground state.", "r²SCAN puts the magnetic metals Cr, Fe and Co too low in energy beside many of their compounds, so one that has been made can seem unstable, most of all where that element is among its competing phases.", "r²SCAN can give a metal moments that are too large, or that the real one lacks, and can choose the wrong order."], "structure": {"cell": {"a": 2.459, "c": 24.513}, "sites": [["Co", "2a", 0, 0, 0], ["Co", "4e", 0, 0, 0.2855], ["Ni", "4e", 0, 0, 0.1434], ["Ni", "4e", 0, 0, 0.4287]], "relaxed_in": "r²SCAN", "starting_structure": "a calculated one from the Alexandria database"}, "values": {"unscreened_plasma_energy_of_free_electrons_eV": 7.01, "least_unscreened_plasma_energy_over_polarisations_eV": 6.55, "polarisation_of_plasmon_and_onset": "none, as they are those of the mean ε", "lowest_plasmon_eV": 11.78, "interband_onset_eV": null, "reflectance_percent": {"450 nm": 67, "550 nm": 64, "633 nm": 65, "650 nm": 66}, "permittivity_at_633_nm": {"ε1": -10, "ε2": 22}, "interband_ε2": {"0.5 eV": 66, "0.75 eV": 56, "1 eV": 36, "1.25 eV": 28, "1.5 eV": 24, "2 eV": 21, "3 eV": 13, "5 eV": 4.0}, "plasmonic_quality_−ε1/ε2_at_633_nm": 0.48, "colour_CIELAB": {"L*": 84, "a*": 1, "b*": -2, "C*": 2}, "sunlight_absorbed_by_an_opaque_piece_percent": 27, "daylight_through_a_10_nm_film_percent": 19, "width_of_hyperbolic_range_eV": 0.0, "absorption_of_a_small_sphere_in_water_um2_per_um3": {"400 to 700 nm": 13, "700 to 1350 nm": 3.5}, "mean_interband_ε2_from_800_to_2500_nm": 40}, "ground_state": {"method": "r²SCAN", "program": "dft", "energy_above_hull_meV_per_atom": 19, "magnetic_order": "ferromagnetic"}, "notes_on_the_results": {"notes": ["The free electrons' plasma energy is 7.01 eV (7.2 across c and 6.5 along c). The mean ε₁ first rises through zero at 6.22 eV, but with an ε₂ of 4.6 that is too damped to count as a plasmon. With such a loss a zero counts only if its width is under a fifth of its energy, and this one's width is 3.23 eV. The lowest zero that is sharp, or has little loss, is the plasmon at 11.78 eV.", "Up to 8 eV, the mean ε₂ of the transitions between bands has a local peak of 6.3 at 6.7 eV. It is already over 1 at 0.3 eV, the lowest energy that is looked at, so no onset is given. A clear window, in which it stays under 1 just above the plasmon, is looked for only where the plasmon lies under 5 eV.", "The absorption of a small sphere of it in water has no strong, clear peak between 0.5 and 5 eV, but rises to 129 μm² per μm³ by 5 eV. The sphere's plasmon needs ε₁ near −3.5 and a small ε₂.", "From 6.20 eV to 6.36 eV, ε₁ is negative for one polarisation and positive for another. But to count as hyperbolic it has to be larger in size than ε₂ in both, and no such range is 0.05 eV wide. Within that stretch it comes nearest at 6.23 eV, where ε is 0.12 + 4.6i across c and −0.15 + 4.6i along c."]}, "run_times": {"this_property": ["r²SCAN single point with independent-particle optics (7 atoms, 1,323 k-points, 61 empty bands, spin-polarised): 40 min on 4 vCPUs (AMD EPYC)."]}}